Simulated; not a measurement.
{"fragment": "RhH(PF3)3", "formula": "RhP3HF9", "face": "MnP-type RhSi(011)", "about": "Part of a network of reactions for the thermal atomic layer deposition of RhSi on itself. The slab was cut from the crystal at rev-vdW-DF2's lattice (a = 5.570, b = 3.107, c = 6.393 Å), and is 7.0 Å thick, with its lowest 50% of atoms held and Si outermost. In rev-vdW-DF2 it had the lowest surface energy of 38 endings of 9 low-index faces that aren't polar, each in its smallest cell, at chemical potentials midway between those of the film's equilibria with its two neighbouring solids. In rev-vdW-DF2's tests of this slab with Cl, CO and an adatom, a finer k-mesh than the energies' moved an energy of adsorption by up to 0.02 eV (1.2%), and more held layers by 0.05 eV (3.8%), where the percentages are of those energies' mean size. The film is taken to be this form of the crystal, though it may grow in another, or be amorphous.", "method": "Plane-wave PAW DFT. rev-vdW-DF2 made the structures and vibrations, from starts that learned potentials proposed, and r²SCAN+rVV10, optB88-vdW and RPBE are single points on those structures. optB88-vdW is close kin to rev-vdW-DF2, so their agreement shows little, and RPBE has no dispersion, so it binds large fragments too weakly. A star marks what is adsorbed. Each fragment is alone in its cell on a clean face, where a film that grows is crowded and rough. Energies are electronic, with no zero-point energy unless they say so. The slab is Rh48Si48, with its lowest 48 atoms held, in a cell of 1.58 nm² by 25 Å, with a dipole correction. Its k-mesh is 2×2 shifted for structures and 2×2 shifted for energies, which are extrapolated from a Gaussian smearing of 0.2 eV. Each energy had a search for lower electronic states. rev-vdW-DF2's also tested for a magnet, and the other methods have spin only where it found one. Free molecules and solids were relaxed in rev-vdW-DF2 too, in cells and meshes of their own, and each method has one cutoff for them and the slab. Atoms count as bonded within 1.22 times the sum of their covalent radii plus 0.1 Å, and hollows of different stacking aren't told apart. Wavenumbers are with the slab held still, so by the reduced mass the stretch of a bond to one of its atoms is too low, by up to about half where that atom is much the lighter.", "search": "The learned potential PET-MAD relaxed 64 starts, which were made by docking it at random sites. It then tried 32 changes to the lowest. Another learned potential relaxed 96 more starts. DFT relaxed 2 of the proposed structures.", "known_errors": ["Against 9 binding energies of H, O and small molecules on Ru, Rh and Ir, derived from measurements, the mean absolute error was 0.33 eV (29% of the mean size) in rev-vdW-DF2, 0.49 (43%) in r²SCAN+rVV10, 0.33 (29%) in optB88-vdW and 0.29 (25%) in RPBE. In rev-vdW-DF2, all of them were too strong. RPBE's error is mostly that of NH₃ and two alkanes, which it binds too weakly or not at all. In rev-vdW-DF2, 7 differences between them of over 0.2 eV (0.61 on average) were 25% off, and 100% had the right sign. So rev-vdW-DF2 missed our pass mark (0.2 eV and 25%, with differences under 50% off and 85% right in sign). Trends between faces are barely tested. No measured case had a halogen, a precursor or a large ligand, or was on Mo or a compound.", "In all 26 whole reactions that were checked against tabulated enthalpies (of metal halides, carbonyls and RuO₄), all four methods put the way from the gaseous precursor to the film too far uphill, by a mean 1.6 to 1.9 eV a molecule (47% to 57% of the mean size). Their spread doesn't show this error, and how it's shared among the steps is unknown.", "A random 75 early fragments were searched again, about three times as hard and from another seed. In rev-vdW-DF2 that found a state over 0.1 eV lower (3% of a mean formation energy) in 6 of them, by at most 0.8 eV. The larger ones among them had had about 50 to 65 starts on PET-MAD, where later ones have 112."], "first_starts_that_became_something_else_on_PET-MAD": {"RhH(PF2)(PF3)2* + F*": 13, "Rh(PF3)3* + H*": 6, "RhH(PF2)2(PF3)* + 2 F*": 4, "RhH(PF3)2* + PF3*": 3, "others": 14}, "formation_energy_eV": {"reaction": "Rh(solid) + 9 HF(g) + 3 PH3(g) → RhH(PF3)3* + 8.5 H2(g)", "rev-vdW-DF2": -7.87, "r²SCAN+rVV10": -8.9, "optB88-vdW": -8.3, "RPBE": -5.19, "range": "3.71 eV, 49% of their mean size (1.03 eV without RPBE)", "signs": "agree"}, "in_rev-vdW-DF2": {"bonded": "Rh to 2 Rh and 2 Si; H to 1 Rh", "bonds_to_the_slab_Å": {"Rh1–Si(s)": [2.54, 2.63], "Rh1–Rh(s)": [2.89, 2.98], "H14–Rh(s)": [1.72]}, "own_bonds_Å": {"Rh1–P3": 2.24, "F2–P3": 1.58, "P3–F4": 1.57, "P3–F5": 1.58, "Rh1–P7": 2.25, "F6–P7": 1.59, "P7–F8": 1.58, "P7–F9": 1.58, "Rh1–P11": 2.25, "F10–P11": 1.58, "P11–F12": 1.58, "P11–F13": 1.58, "Rh1–H14": 1.87}, "bader_charge_e": -0.25, "bader_charges_e": {"Rh1": -0.23, "F2": -0.8, "P3": 2.43, "F4": -0.8, "F5": -0.79, "F6": -0.79, "P7": 2.41, "F8": -0.81, "F9": -0.81, "F10": -0.79, "P11": 2.42, "F12": -0.8, "F13": -0.8}, "work_function_eV": {"clean": 4.84, "with_it": 4.88}, "d_band_centre_of_the_bonded_atoms_when_clean_eV": -2.06, "largest_move_of_a_slab_atom_Å": 0.1, "wavenumbers_cm-1": "22 28 33 38 40 48 51 58 72 77 81 112 157 171 173 186 192 196 235 243 269 320 329 346 349 360 364 469 473 487 549 777 790 796 804 818 827 837 842 849 867 1339", "poses_and_their_eV_above_it_on_the_structures_mesh": [["Rh to 2 Rh and 2 Si; H to 1 Rh", 0.0], ["Rh to 2 Rh and 1 Si; H to 1 Rh", 0.69]], "structure_Å": "Rh1 0.00 0.00 1.87; F2 -1.35 -2.71 3.27; P3 -0.01 -1.92 3.02; F4 0.92 -3.13 2.62; F5 0.43 -1.81 4.53; F6 -1.91 0.88 4.26; P7 -1.89 0.92 2.67; F8 -2.23 2.45 2.52; F9 -3.33 0.31 2.47; F10 1.81 0.74 4.51; P11 1.50 1.21 3.04; F12 2.98 1.33 2.53; F13 1.23 2.73 3.36; H14 1.42 -0.68 0.87; Rh(s) 1.07 -0.34 -0.79; Rh(s) -1.58 0.65 -0.57; Si(s) -0.93 -1.53 0.07; Si(s) 0.41 1.86 0.05"}, "run_times": ["a search for a fragment's poses with the learned potential PET-MAD (110 atoms): 460 s on 16 vCPUs (AMD EPYC).", "relaxations with a learned potential, and not DFT (110 atoms): 23 s on one shared H100.", "rev-vdW-DF2 relaxation of a slab, 3 runs (96 to 110 atoms): 34 to 379 s each on 16 vCPUs (AMD EPYC).", "rev-vdW-DF2 single point on a slab, with a search for lower electronic states, 3 runs (96 to 110 atoms): 30 to 786 s each on 16 vCPUs (AMD EPYC, Intel Xeon).", "r²SCAN+rVV10 single point on a slab, with a search for lower electronic states, 2 runs (96 to 110 atoms): 138 to 628 s each on 16 vCPUs (AMD EPYC, Intel Xeon).", "optB88-vdW single point on a slab, with a search for lower electronic states, 2 runs (96 to 110 atoms): 26 to 36 s each on 16 vCPUs (AMD EPYC).", "RPBE single point on a slab, with a search for lower electronic states, 2 runs (96 to 110 atoms): 19 to 62 s each on 16 vCPUs (AMD EPYC, Intel Xeon).", "rev-vdW-DF2 force constants of an adsorbate by finite differences in the DFT code, 3 runs (110 atoms): 410 to 725 s each on 16 vCPUs (AMD EPYC, Intel Xeon)."]}